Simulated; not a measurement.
{"formula": "LiInMo3O8", "space_group": "P3m1", "property": "point defect", "of": {"defect": "Mo vacancy"}, "method": {"name": "r²SCAN supercell at one k-point, searched from several starting structures in PBEsol, corrected for its size, and set against HSE06's band edges", "program": "VASP 6.6.1, with our DFT code for the band edges and the permittivity, and pydefect 0.10.1 for the correction"}, "notes": ["Charges from +2 to −4 were calculated, in a supercell of 78 atoms whose images lie 9.9 Å apart. There, at one mean-value k-point, away from Γ, VASP relaxed 56 defect structures with PBEsol, and then, with r²SCAN, the best at each charge that the defect held. A relaxation stops, often at its first step in the second functional, once it is predicted to gain under 4 meV more in the first or 8 meV in the second, and that gain is counted. One that runs out of steps may have up to 50 meV left. The size correction (after Kumagai and Oba) uses a static permittivity of 8.5 to 16.1 by axis.", "At a charge of −2 or above, the vacancy's holes can bond the anions around it in many ways. So further starting structures brought those anions together, or moved one towards the empty site. The most promising new structures, if any, were also relaxed in r²SCAN, and count where it finds them clearly lower. A still lower one isn't ruled out.", "O₂ is taken as no richer than at 1000 K and 1 bar, and all else is at 0 K.", "In such a compound of Mo, HSE06's gap may be too wide as well as too narrow, and the levels' depths err with it. The edges' error also passes into the formation energies of charged states, and of those with a shallow or localised carrier.", "The remaining notes are on the crystal's structure and ground state.", "The gap in r²SCAN is typically 20 to 30% too narrow, by our tests."], "structure": {"cell": {"a": 5.737, "c": 5.02}, "sites": [["Li", "1a", 0, 0, 0], ["In", "1b", "1/3", "2/3", 0.0331], ["Mo", "3d", 0.813, 0.187, 0.555], ["O", "1a", 0, 0, 0.3604], ["O", "1c", "2/3", "1/3", 0.8352], ["O", "3d", 0.1587, 0.8413, 0.7795], ["O", "3d", 0.5007, 0.4993, 0.3174]], "relaxed_in": "r²SCAN", "starting_structure": "a calculated one from the Materials Project"}, "values": {"host_band_gap_eV": 2.68, "stable_charges": [2, 1, 0, -1, -2], "transition_levels": [{"charges": "+2/+1", "above_valence_band_eV": 0.76, "below_conduction_band_eV": 1.92}, {"charges": "+1/0", "above_valence_band_eV": 1.03, "below_conduction_band_eV": 1.65}, {"charges": "0/-1", "above_valence_band_eV": 1.58, "below_conduction_band_eV": 1.1}, {"charges": "-1/-2", "above_valence_band_eV": 1.92, "below_conduction_band_eV": 0.76}], "formation_energy_with_fermi_level_at_valence_band_top_eV": {"+2": 0.29, "+1": 1.06, "0": 2.09, "-1": 3.67, "-2": 5.58}, "formation_energy_with_fermi_level_in_mid_gap_eV": 2.09, "growth_for_these_energies": {"favours_the_defect": "most", "chemical_potentials_from_elements_at_0_K_eV": {"Mo": -2.12}, "in_equilibrium_with": ["solid LiInMo₂O₈ from the Materials Project"]}, "opposite_growth": {"chemical_potentials_from_elements_at_0_K_eV": {"Mo": -0.04}, "in_equilibrium_with": ["solid MoIn₄ from Alexandria", "solid Li₁₁Mo₁₂O₂₄ from the Materials Project", "solid LiMo₈O₁₀ from the Materials Project"], "adds_to_formation_energy_eV": 2.08}, "unpaired_electrons": {"+2": 0, "+1": 1, "0": 0, "-1": 1, "-2": 0}, "capture_of_a_carrier": {"charge_before": -1, "captures": "hole", "zero_phonon_line_eV": 1.58, "relaxation_energy_eV": 0.56, "mean_phonon_energy_meV": 52, "huang_rhys_factor": 10.7, "classical_barrier_to_nonradiative_capture_eV": 0.47, "emission_peak_if_radiative_eV": 1.02, "emission_width_at_300_K_eV": 0.46}}, "ground_state": {"method": "r²SCAN", "program": "our DFT code", "energy_above_hull_meV_per_atom": 0, "magnetic_order": "none"}, "notes_on_the_results": {"notes": ["Aligned by the mean electrostatic potential, HSE06's valence-band top lies 0.56 eV below r²SCAN's, and its conduction-band bottom 0.39 eV above r²SCAN's, whose gap is 1.73 eV with the supercell's settings. Unless it is said below, a deep level stays put while those edges move, so its depth changes by that edge's shift.", "At a charge of −2, its 6 nearest O (at first 1.96 to 2.10 Å away) move by up to 0.2 Å outwards and 0.1 Å inwards. At a charge of −1, with one unpaired electron and 47% of the atoms' spin on one Mo, its 6 nearest O (at first 1.96 to 2.10 Å away) move by up to 0.2 Å outwards and 0.1 Å inwards. At a charge of 0, its 6 nearest O (at first 1.96 to 2.10 Å away) move by up to 0.2 Å outwards and 0.1 Å inwards. At a charge of +1, with one unpaired electron and 68% of the atoms' spin on two Mo, its 6 nearest O (at first 1.96 to 2.10 Å away) move by up to 0.2 Å outwards and 0.1 Å inwards. At a charge of +2, its 6 nearest O (at first 1.96 to 2.10 Å away) move by up to 0.3 Å outwards and 0.2 Å inwards.", "At a charge of −1 the defect can capture a hole from the valence-band top, which frees 1.58 eV. The atoms then move, by 1.8 amu^½ Å in mass-weighted distance, and give 0.56 eV to phonons, so the emission peaks at 1.02 eV. Of that relaxation, 0.15 eV is the correction for the cell's size, mostly for the ions' polarisation beyond it. The motion and its forces are only those within the cell. By the forces that set off that motion, the phonons' mean energy is 52 meV, and so the Huang–Rhys factor is 11. That makes the band 0.40 eV wide at half its height in the cold, and 0.46 eV at 300 K. The two states' parabolas cross 0.47 eV up, which is the classical barrier to capture without light. Any error in HSE06's gap passes into these energies. Stiff modes rule the phonons' mean energy, so the Huang–Rhys factor is a lower bound. The hole is taken from its band's edge, though by this method it first traps itself in this crystal, by 0.43 eV, which would lower the zero-phonon line by as much. In our tests in GaN, this method's emission peaks were 0.15 to 0.9 eV too low."], "on_the_method": {"known_error": "This sort of defect wasn't checked systematically, but donors' levels deeper than 0.1 eV were 0.4 eV from measured ones on average, and anion vacancies' 0.6 eV; formation energies were 0.5 eV off for Schottky and Frenkel pairs, nearly all in halides, and a like calculation of neutral oxygen vacancies was 0.8 eV off."}}, "run_times": {"this_property": ["Our DFT code, r²SCAN single point (13 atoms, 80 k-points): 7 s on 4 vCPUs (Intel Xeon).", "Our DFT code, HSE06 single point with band energies (13 atoms, 80 k-points, bands at 2 k-points): 38 s on 16 vCPUs (Intel Xeon).", "Our DFT code, r²SCAN single point with band energies (13 atoms, 150 k-points, bands at 4 k-points): 11 s on 4 vCPUs (Intel Xeon).", "Our DFT code, r²SCAN DFPT Γ-point phonons, permittivity and Born charges with their ground state (13 atoms, 150 k-points, further k-points of its own for the field's response): 49 s on 16 vCPUs (Intel Xeon).", "pydefect, finite-size charge corrections, 52 runs: 2 to 6 s each on 4 vCPUs, summing to 2.2 min.", "Its runs, timed or not, include those on the perfect crystal, and any on an element, but not those behind its hull of competing phases."]}}